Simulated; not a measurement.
{"reaction": "BiH2(OtBu) → BiH + tBuOH", "what": "Reductive elimination of H–OtBu from (tert-butoxo)dihydridobismuth, in the gas", "ligands": {"OtBu": "tert-butoxo"}, "about": "Each species is calculated as one uncharged molecule in vacuum, in its lowest form found, whatever its form in a real solid, liquid or vapour. Molecules are chosen to fill series, and some have never been made.", "series": ["Reductive elimination of H–OtBu from MH2(OtBu), in the gas", "Reductive elimination of H–X from BiH2X, in the gas"], "method": {"program": "The DFT code, in Gaussian basis sets, with all electrons and scalar relativity (X2C).", "structures": "Shapes, conformers and spins were searched with the learned potential OrbMol-v2. The lowest few of each spin were then relaxed in PBE0-D3(BJ), which also gave the harmonic vibrations. That used x2c-TZVPPall on C and H, and the energies' basis on other atoms.", "energies": "Single points on those structures, each with a search for lower electronic states, in x2c-TZVPPall (quadruple zeta from K on) with added diffuse functions, and with no counterpoise correction. Open shells are unrestricted, and so is a singlet where that lowers it. Each species has the spin that is lowest in ωB97M-V, which is the main method. ωB97M(2) is a double hybrid.", "CCSD(T)": "On restricted Hartree–Fock orbitals, in x2c-TZVPPall, plus MP2's change on going to x2c-QZVPPall with added diffuse functions. Hf to Hg instead have cc-pwCVTZ-PP and cc-pwCVQZ-PP, with core potentials. The valence is correlated, with any shells just under it, and the rest is frozen. It isn't extrapolated to a complete basis.", "thermal_terms": "An ideal gas at 1 bar, of rigid rotors with PBE0-D3(BJ)'s unscaled harmonic vibrations. The entropy of modes under about 100 cm⁻¹ is damped by Grimme's formula. Only one conformer counts, so entropies and free energies of floppy molecules are rough. All the methods share these terms, and the spin–orbit shift.", "charges_and_bond_orders": "Intrinsic charges and spin populations come from the DFT code's own form of intrinsic atomic orbitals, and bond orders are Wiberg–Mayer indices in similar orbitals.", "spin_orbit_coupling": "Its shift is that of self-consistent two-component PBE0, in a triple-zeta basis with spin–orbit core potentials on heavy atoms. A light degenerate radical has its first-order lowering instead, and a free F, Cl or Br atom has its hydride's shift plus that lowering (an atom's from the DFT code's built-in PBE atom)."}, "check_against_measurements": "This reaction counts as unchecked, as the check had too few cases like it. On 16 measured enthalpies of reductive elimination (of H2, CH4, SiH4 or a halogen, mostly from groups 13 and 14), ωB97M-V is off by a mean of 11 kJ/mol (3.7%), and passes the marks that were set beforehand.", "check_of_the_search": "Of 139 random reactions that were searched again, with 2.5 times the effort and other random starts, 0 of 263 species and 2 of 32 saddles came out over 4 kJ/mol lower. The largest fall in a barrier was 41 kJ/mol (13%). The reaction enthalpies moved by a mean of 0.1 kJ/mol (0.04%). That leaves out 1 whose repeat hadn't ended.", "doubts": ["BiH has a degenerate ground state, whose spin–orbit lowering (about 30 kJ/mol to first order) is treated only roughly, and may be missed in part or wholly. Every method shares that error."], "products_less_reactants": {"enthalpy_at_298_K_kJ_per_mol": {"ωB97M-V": -6.9, "PBE0-D3(BJ)": -4.2, "r²SCAN-D4": -2.6, "ωB97M(2)": -1.0, "CCSD(T)": -4.9}, "agreement": "The 5 values leave its sign open, as at least one is within 4 kJ/mol of zero. They span 6 kJ/mol, or 85% of ωB97M-V's.", "its_parts_kJ_per_mol": {"ωB97M-V electronic energy": 31.1, "spin–orbit shift": -45.9, "PBE0-D3(BJ) zero-point energy": 5.5, "heating to 298 K": 2.5}, "PBE0-D3(BJ)_entropy_at_298_K_J_per_mol_K": 137, "ωB97M-V_Gibbs_energy_at_1_bar_kJ_per_mol": {"298 K": -48, "500 K": -76, "700 K": -104}, "D3(BJ)_dispersion's_part_of_PBE0's_value_kJ_per_mol": 12.7}, "barrier": {"path": "One step, in the reactant's spin, in which a hydrogen moves from the centre to the ligand, which leaves. No other mechanism was searched, and one may be faster. No saddle in the product's spin was searched, nor the crossing to it, so the real rate may be higher or lower by powers of ten.", "search": "It's the lowest found in 24 tries with the learned potential OrbMol-v2, refined in PBE0-D3(BJ). Only the potential's own saddle, which lies close by, was followed downhill to both sides.", "check_against_measurements": "This reaction counts as unchecked, as the check had too few cases like it. A check on 9 measured activation energies (of β-hydride elimination from alkyls of B, Al and Ga, and of the decay of SiH4, Si2H6 and GeH4) missed its marks, as only 5 gave a saddle in PBE0. With ωB97M-V added for such saddles, 9 of the same cases give one, and ωB97M-V is off by a mean of 10 kJ/mol (6.3%), and most on Si2H6, whose saddle lies under its products. Its changes between like molecules are 83% off, and too few are clear for a verdict.", "notes": ["The saddle is a singlet, and leads to products of that spin or to their complex. Reaching the triplet product needs a change of spin, and a saddle in that spin may lie lower."], "from_the_separate_reactants_to_the_saddle_without_tunnelling": {"enthalpy_at_298_K_kJ_per_mol": {"ωB97M-V": 150.0, "PBE0-D3(BJ)": 140.9, "r²SCAN-D4": 136.0, "ωB97M(2)": 145.6, "CCSD(T)": 142.4}, "agreement": "The 5 values agree on its sign. They span 14 kJ/mol, or 9% of ωB97M-V's.", "its_parts_kJ_per_mol": {"ωB97M-V electronic energy": 173.8, "spin–orbit shift": -18.7, "PBE0-D3(BJ) zero-point energy": -4.7, "heating to 298 K": -0.3}, "PBE0-D3(BJ)_entropy_at_298_K_J_per_mol_K": -1, "ωB97M-V_Gibbs_energy_at_1_bar_kJ_per_mol": {"298 K": 150, "500 K": 151, "700 K": 151}, "D3(BJ)_dispersion's_part_of_PBE0's_value_kJ_per_mol": -0.1}, "saddle_in_PBE0-D3(BJ)": {"imaginary_wavenumber_cm⁻¹": 1476, "breaking": [{"bond": "Bi–H", "length_Å": 1.872, "order": 0.69}, {"bond": "Bi–O", "length_Å": 2.259, "order": 0.71}], "forming": [{"bond": "O–H", "length_Å": 1.409, "order": 0.27}], "moving_hydrogen's_intrinsic_charge_e": 0.17, "centre's_intrinsic_charge_e": 0.32, "atoms_Å": "Bi 0.000 0.000 0.000; H -0.472 -0.817 1.617; H -0.769 -1.367 -0.874; C -3.102 -1.744 1.241; C -2.935 -0.247 1.452; C -3.618 0.185 2.743; C -3.478 0.535 0.271; O -1.554 0.085 1.637; H -2.684 -2.295 2.086; H -2.594 -2.070 0.332; H -4.158 -2.002 1.150; H -4.688 -0.029 2.703; H -3.188 -0.349 3.591; H -3.481 1.255 2.903; H -3.351 1.607 0.433; H -4.539 0.330 0.121; H -2.956 0.257 -0.650"}}, "rates": {"method": "Transition-state theory for this one path, with no tunnelling or recrossing. It's capped where the step or its reverse would outrun the collisions of hard spheres 5 Å across. No saddle in the product's spin was searched, nor the crossing to it, so the real rate may be higher or lower by powers of ten. It's the forward rate alone, in the high-pressure limit, so a small molecule at a reactor's pressure can be far slower, and a surface far faster. The rates aren't checked against measurements, and an error of 10 kJ/mol changes one 8-fold at 300 °C. The methods share their entropies, whose error can be tenfold too, and isn't in the spread.", "200 °C": {"log10_of_the_rate_per_s": {"ωB97M-V": -3.6, "PBE0-D3(BJ)": -2.6, "r²SCAN-D4": -2.1, "ωB97M(2)": -3.1, "CCSD(T)": -2.8}, "spread_across_methods_in_powers_of_ten": 1.5, "in_ωB97M-V": {"set_by": "the saddle", "ΔH_kJ_per_mol": 149, "log10_of_the_prefactor_of_exp(−ΔH/RT)_per_s": 12.9}}, "300 °C": {"log10_of_the_rate_per_s": {"ωB97M-V": -0.7, "PBE0-D3(BJ)": 0.2, "r²SCAN-D4": 0.6, "ωB97M(2)": -0.3, "CCSD(T)": 0.0}, "spread_across_methods_in_powers_of_ten": 1.3, "in_ωB97M-V": {"set_by": "the saddle", "ΔH_kJ_per_mol": 149, "log10_of_the_prefactor_of_exp(−ΔH/RT)_per_s": 12.9}}, "400 °C": {"log10_of_the_rate_per_s": {"ωB97M-V": 1.4, "PBE0-D3(BJ)": 2.1, "r²SCAN-D4": 2.5, "ωB97M(2)": 1.8, "CCSD(T)": 2.0}, "spread_across_methods_in_powers_of_ten": 1.1, "in_ωB97M-V": {"set_by": "the saddle", "ΔH_kJ_per_mol": 148, "log10_of_the_prefactor_of_exp(−ΔH/RT)_per_s": 12.9}}}, "species": [{"species": "BiH2(OtBu)", "name": "(tert-butoxo)dihydridobismuth", "formula": "C4H11BiO", "spin": "singlet", "starts_relaxed": {"by the learned potential": 32, "by DFT, until clearly higher": 3}, "in_PBE0-D3(BJ)": {"bonds_to_the_centre": [{"ligand": "H", "count": 2, "distances_Å": {"Bi–H": 1.801}, "bond_order": 0.94, "relaxed_force_constant_N_per_m": 186, "ligand's_intrinsic_charge_e": -0.14}, {"ligand": "OtBu", "count": 1, "distances_Å": {"Bi–O": 2.066}, "bond_order": 0.77, "relaxed_force_constant_N_per_m": 258, "ligand's_intrinsic_charge_e": -0.46}], "angles_degrees": {"H–Bi–H": [89], "H–Bi–O": [97, 98]}, "centre's_charge_e": {"intrinsic": 0.73, "Bader": 1.2}, "dipole_moment_D": 1.18, "highest_filled_level_eV": -7.26, "orbital_gap_eV": 6.19, "zero_point_energy_kJ_per_mol": 361.6, "entropy_at_298_K_J_per_mol_K": 401, "strongest_harmonic_infrared_bands_[cm⁻¹,km/mol]": [[555, 50], [963, 114], [1215, 143], [1785, 485], [3133, 63]], "atoms_Å": "Bi 0.000 0.000 0.000; H -0.420 -0.730 1.592; H -0.267 -1.607 -0.768; C -3.305 -1.136 -0.334; C -3.123 0.343 -0.028; C -3.308 0.607 1.459; C -4.120 1.167 -0.833; O -1.846 0.810 -0.452; H -2.616 -1.749 0.251; H -3.123 -1.330 -1.393; H -4.320 -1.457 -0.094; H -4.306 0.311 1.789; H -2.581 0.043 2.048; H -3.175 1.670 1.670; H -3.965 2.229 -0.643; H -5.146 0.909 -0.564; H -3.981 0.985 -1.900"}}, {"species": "BiH", "name": "bismuth monohydride", "formula": "HBi", "spin": "triplet", "⟨S²⟩_in_ωB97M-V": 2.005, "spins_tried": ["singlet", "triplet"], "starts_relaxed": {"by the learned potential": 18, "by DFT, until clearly higher": 2}, "in_PBE0-D3(BJ)": {"bonds_to_the_centre": [{"ligand": "H", "count": 1, "distances_Å": {"Bi–H": 1.792}, "bond_order": 0.99, "relaxed_force_constant_N_per_m": 194, "ligand's_intrinsic_charge_e": -0.09}], "centre's_charge_e": {"intrinsic": 0.09, "Bader": 0.29}, "centre's_intrinsic_spin_population": 2.06, "dipole_moment_D": 0.66, "highest_filled_level_eV": -6.15, "orbital_gap_eV": 3.42, "zero_point_energy_kJ_per_mol": 10.8, "entropy_at_298_K_J_per_mol_K": 214, "strongest_harmonic_infrared_bands_[cm⁻¹,km/mol]": [[1811, 232]], "atoms_Å": "Bi 0.000 0.000 0.000; H -0.210 0.771 1.604"}}, {"species": "tBuOH", "name": "tert-butanol", "formula": "C4H10O", "smiles": "CC(C)(C)O", "spin": "singlet"}], "run_times": ["search over shapes, conformers and spins, with the learned potential OrbMol-v2, 3 runs (2 to 17 atoms): 14 to 132 s each on 4 vCPUs (AMD EPYC).", "PBE0-D3(BJ) relaxations and vibrations, in the DFT code (17 atoms): 257 s on 8 vCPUs (AMD EPYC).", "single points in four functionals, with PBE0's charges and bond orders, in the DFT code, 2 runs (17 atoms): 127 to 256 s each on 8 vCPUs (AMD EPYC).", "PBE0-D3(BJ) relaxations and vibrations, in the DFT code, 2 runs (2 to 15 atoms): 30 to 52 s each on 4 vCPUs (AMD EPYC).", "single points in four functionals, with PBE0's charges and bond orders, in the DFT code, 2 runs (2 to 15 atoms): 19 to 38 s each on 4 vCPUs (AMD EPYC).", "PBE0 single points without and with spin–orbit coupling, in the DFT code, 2 runs (17 atoms): 15 to 17 s each on 8 vCPUs (AMD EPYC).", "CCSD(T) in a triple-zeta basis, and MP2 in a quadruple-zeta one, in the DFT code, 3 runs (15 to 17 atoms): 28 to 282 s each on 16 vCPUs (AMD EPYC).", "PBE0 single points without and with spin–orbit coupling, in the DFT code, 2 runs (2 to 15 atoms): 5 s each on 4 vCPUs (AMD EPYC).", "CCSD(T) in a triple-zeta basis, and MP2 in a quadruple-zeta one, in the DFT code (2 atoms): 8 s on 4 vCPUs (AMD EPYC).", "search for the saddle point, with the learned potential OrbMol-v2 (17 atoms): 203 s on 4 vCPUs (AMD EPYC).", "PBE0-D3(BJ) saddle search and vibrations, in the DFT code (17 atoms): 160 s on 8 vCPUs (AMD EPYC)."]}